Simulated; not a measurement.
{"formula": "UCr4C4", "space_group": "I4/m", "property": "plasma frequency and Fermi velocity", "method": {"name": "r²SCAN", "program": "The DFT code and BoltzTraP2 26.3.1", "known_error": "In our tests on 28 metals, its plasma frequencies missed the measured ones by 13% in the median and were mostly too high, most of all in the magnets Fe and FeSn, at 1.7 and 2.6 times the measured."}, "notes": ["BoltzTraP2 interpolated the bands from 768 irreducible k-points. The sums over the Fermi surface are at 300 K, without spin–orbit coupling, averaged over magnetic domains. The plasma frequency is Drude's, unscreened. All electrons are taken to have one mean free path λ, which isn't calculated. Correlations that make electrons heavier are left out.", "In reality an actinide's 5f bands are much changed by spin–orbit coupling and by correlation, which are left out, so these figures are only a rough guide wherever those bands reach the Fermi level.", "These are the figures of the magnetic order that is given, and can change much with that order.", "The remaining notes are on the crystal's structure and ground state.", "A partly filled 5f shell has several states in r²SCAN, and a calculation can end in one that is up to 0.1 eV per atom above the lowest, with another gap and another ranking of the magnetic orders. In our tests, r²SCAN's volumes for metals with moments on uranium ran from 4% too small to 7% too large. In our tests against measurement, r²SCAN bound uranium's carbides too weakly, by 0.05 to 0.3 eV per atom, and most where they have least carbon.", "DFT can miss strong correlation in the 5f bands of uranium, so the real states at the Fermi level may be quite different.", "r²SCAN can give a metal moments that are too large, or that the real one lacks, and can choose the wrong order."], "caution": "The crystal's structure or ground state is in some doubt; see the notes after the results.", "structure": {"cell": {"a": 7.907, "c": 3.127}, "sites": [["U", "2a", 0, 0, 0], ["Cr", "8h", 0.1768, 0.3661, 0], ["C", "8h", 0.2607, 0.5973, 0]], "relaxed_in": "r²SCAN", "starting_structure": "a calculated one from the Materials Project"}, "values": {"plasma_frequency_eV": 1.74, "rms_fermi_velocity_1e5_m_per_s": 1.91, "resistivity_times_mean_free_path_1e-16_ohm_m2": 33.3, "lowest_plasma_frequency_eV": 1.64, "highest_plasma_frequency_eV": 1.79, "resistivity_times_mean_free_path_along_best_axis_1e-16_ohm_m2": 33.0, "resistivity_times_mean_free_path_along_worst_axis_1e-16_ohm_m2": 33.9}, "ground_state": {"method": "r²SCAN", "program": "dft", "energy_above_hull_meV_per_atom": 0, "magnetic_order": "antiferromagnetic"}, "notes_on_the_results": {"notes": ["The plasma frequency is 1.79 eV in the ab plane and 1.64 along c, with a root mean square of 1.74. On their own k-mesh, these sums have 0.34 states per eV and atom at the Fermi level.", "The resistivity times λ is 33.0 × 10⁻¹⁶ Ω m² in the ab plane and 33.9 along c, with a harmonic mean of 33.3.", "The remaining notes are on the crystal's structure and ground state.", "The ground state's moments on uranium are the spins alone, without the orbital moments that spin–orbit coupling brings. The real moments on uranium, and their order, may be quite different, and in many such metals they vanish.", "In its magnetic order, a distortion shifts atoms by up to 0.02 Å, which is averaged out in the structure that is given.", "Spin–orbit coupling takes the ground state's density of states at the Fermi level from 0.37 to 0.48 per eV per atom."]}, "run_times": {"this_property": ["r²SCAN single point with band energies, 6 runs (18 atoms, 648 k-points, spin-polarised): from 94 s (bands at 110 k-points) to 2.3 min (bands at 320 k-points) on 16 vCPUs (AMD EPYC), summing to 12 min.", "BoltzTraP2, band interpolation and Boltzmann transport, 3 runs (18 atoms, 18 bands): from 5 s (110 irreducible k-points) to 9 s (768 irreducible k-points) on 4 vCPUs (AMD EPYC), summing to 21 s.", "Together these used 3.2 vCPU-hours."]}}